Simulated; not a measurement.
{"formula": "Ge3Br5F", "space_group": "Cm", "property": "orbital make-up of the electronic states", "method": {"name": "r²SCAN+rVV10, with Löwdin's projections of the states", "program": "our DFT code", "known_error": "In our tests on 61 crystals, our DFT code and VASP agreed within 0.05 eV on a centre and 1 point on a share nine times in ten, but another choice of orbitals often changes a share by 10 to 60% of itself, and typically moves a centre by 0.1 eV, or by 0.3 for an early metal's d and 0.7 for a metal's p."}, "notes": ["Our DFT code projects the states on free atoms' orbitals, made orthogonal by Löwdin's method, and our own script averages over energy, so counts and shares are approximate.", "A shell's centre is the mean energy of the middle 80% of its filled states, over all its element's atoms, and its marks are the means around their 10% and 90% points. Its count includes its share of the bonds, so a formally empty shell has one too.", "What a shell has below the lowest energy that is counted, as in the 2s bands of N, O and F, is left out, so its count can be short.", "Energies are from the valence-band top, and states are counted down to −12 eV, or −17 for Ge 4s. A shell may have gaps between its marks, so its centre is a mean and needn't be a level. Weight in a distant band can pull a mark far out, and the centre too.", "The shares of the highest filled and the lowest empty state are means over any states that are degenerate with them. Those within 0.3 eV can differ, since a flatter band nearby can outweigh that state.", "The rest of the states lies in shells that aren't named, such as most elements' outer s, or in no orbital, as between the atoms.", "These states are calculated without spin–orbit coupling, which would split Br 4p.", "The remaining notes are on the crystal's structure and ground state.", "The gap of a halide in r²SCAN+rVV10 is typically 25 to 35% too narrow, by our tests."], "caution": "The crystal's structure or ground state is in some doubt; see the notes after the results.", "structure": {"cell": {"a": 12.19, "b": 9.145, "c": 10.044, "beta": 101.64}, "sites": [["Ge", "2a", 0, 0, 0], ["Ge", "2a", 0.0758, 0, 0.6266], ["Ge", "2a", 0.3199, 0, 0.4562], ["Ge", "2a", 0.4077, 0, 1.0062], ["Ge", "2a", 0.6938, 0, 0.7239], ["Ge", "2a", 0.7347, 0, 0.3184], ["Br", "2a", 0.2677, 0, 0.2038], ["Br", "2a", 0.5019, 0, 0.7729], ["Br", "2a", 0.5822, 0, 0.4576], ["Br", "2a", 0.7968, 0, 1.0104], ["Br", "4b", 0.032, 0.2993, 0.1132], ["Br", "4b", 0.2034, 0.1925, 0.7592], ["Br", "4b", 0.3502, 0.3052, 0.4637], ["F", "2a", 0.1639, 0, 0.4714], ["F", "2a", 0.9668, 0, 0.8149]], "relaxed_in": "r²SCAN+rVV10", "starting_structure": "a calculated one from the Alexandria database"}, "values": {"filled_shells": {"Ge 4s": {"electrons_per_atom": 1.9, "centre_eV": -5.83, "lower_mark_eV": -9.7, "upper_mark_eV": -0.5}, "Ge 4p": {"electrons_per_atom": 1.3, "centre_eV": -2.96, "lower_mark_eV": -4.9, "upper_mark_eV": -0.7}, "Br 4p": {"electrons_per_atom": 5.3, "centre_eV": -2.09, "lower_mark_eV": -4.4, "upper_mark_eV": -0.7}, "F 2p": {"electrons_per_atom": 5.6, "centre_eV": -5.01, "lower_mark_eV": -8.0, "upper_mark_eV": -3.3}}, "shares_within_0.3_eV_of_the_valence_band_top_percent": {"Br 4p": 61, "Ge 4s": 24, "Ge 4p": 11, "F 2p": 2, "the rest": 1}, "shares_within_0.3_eV_of_the_conduction_band_bottom_percent": {"Ge 4p": 78, "Br 4p": 7, "F 2p": 1, "Ge 4s": 1, "the rest": 13}, "shares_of_the_highest_filled_state_percent": {"Br 4p": 66, "Ge 4s": 23, "Ge 4p": 9, "F 2p": 1, "the rest": 1}, "shares_of_the_lowest_empty_state_percent": {"Ge 4p": 80, "Br 4p": 4, "F 2p": 2, "the rest": 14}}, "ground_state": {"method": "r²SCAN+rVV10", "program": "our DFT code", "energy_above_hull_meV_per_atom": 72, "magnetic_order": "none"}, "notes_on_the_results": {"notes": ["The remaining notes are on the crystal's structure and ground state.", "The crystal's relaxation moved far from the starting structure."]}, "run_times": {"this_property": ["Our DFT code, r²SCAN+rVV10 single point with density of states (18 atoms, 48 k-points, 384-point k-mesh for the density of states): 2.1 min on 16 vCPUs (Intel Xeon)."]}}